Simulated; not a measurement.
{"property": "binding energies and charge levels of a defect pair", "host": "cubic BN", "formula": "BN", "space_group": "F-43m", "defect": "O on a site of N next to a vacancy of B", "symbol": "O_N–v_B", "method": "The defects' values and the gaps are calculated by DFT, and not measured. The main ones are the hybrid HSE06's, with PBE0's and r²SCAN's beside them where those were obtained. The program is the DFT code, a plane-wave PAW code, at 420 eV, with one mean-value k-point in each supercell. In every functional the cell is held at r²SCAN's lattice, and the host's sites and the distances between them are r²SCAN's. At each charge r²SCAN relaxed many starts in the small cell (sites, bonds made or broken, spins and random moves), and the best of those in the main cell. HSE06 then relaxed the best few at the charges that might be stable, with further starts where a carrier might settle on one atom. PBE0, whose gap is wider, relaxed HSE06's lowest states again. Charged cells have Kumagai and Oba's correction (Phys. Rev. B 89, 195205), by our own code, with the static permittivity. Band edges are the perfect crystal's in the same functional, a hybrid's from a coarse mesh plus r²SCAN's change to a fine one, and they aren't shifted to the measured gap. As a check of the size, r²SCAN's lowest structures were relaxed again in the large cell. There is no spin–orbit coupling, dispersion term or vibrational energy. Each run's spin is collinear and fixed. Open shells with no net spin were tried only on dangling bonds in a covalent crystal, or where some moments had turned over by themselves. Holes on separate anions were mostly tried only with parallel spins, so their net spin is undecided.", "known_error": "Against 60 measured levels of pairs, most of them in Si and none a deep one in an oxide, this method's HSE06 missed by 0.09 eV on average and by at most 0.42, so close levels or spins may be in the wrong order, and 14 of the 60 came out metastable or at or beyond a band's edge. Against 18 measured binding energies HSE06 missed by 0.21 eV on average and by at most 0.74, nearly always binding too strongly. Other functionals' values weren't checked against measurements. Levels in wide-gap oxides and nitrides are probably less sure, since they move with the share of exact exchange. The large cell moved about 95% of r²SCAN's levels and bindings by 0.09 eV or less, though it tends to move a layered host's further. Searching 61 defects again, with three times the random moves, found a lower state in HSE06 for 5 of them, by 0.2 to 0.5 eV, and at 7 of 183 stable charges.", "definitions": "The two parts are nearest neighbours of their kinds of site, and an interstitial lies beside its partner or on an atom beside it. A binding energy is the separate parts' energy less the pair's, so it's positive where they attract. At a fixed charge the parts share it in the cheapest way that their counted states allow, which may leave a hole (h⁺) or an electron (e⁻) to the crystal. At a given Fermi level each has its own stable charge, and electrons come and go at that level. A neutral defect is the lowest of its neutral state and its charged ones with their carriers given to the crystal, at the band's edge or self-trapped. Each charge has the lowest sites, shape and spin that were found for it, so a level may join states on unlike sites. Levels are thermodynamic. Stable charges, structures and unlabelled values are HSE06's. A level at or just beyond an edge is of a localised state, and may lie inside the real gap, above all where HSE06's is too narrow. Another functional's values are for the same charges, from its own valence band, and may lie outside its own gap. They're left out where no such state was obtained in it, or its lowest isn't counted. A state isn't counted if a carrier has over 30% of its weight spread on the far half of the atoms, so shallow, hydrogen-like levels are missing, and such a donor or acceptor shows as charged across the gap. Nor is one in which the host breaks down at an extreme charge, by joining its anions with more holes than the parts bring or by further atoms leaving their sites, though most that have a milder charge's shape do count, as do most pairs with v_O at +2. Such states weren't searched in full. A state's energy is its cell's less the perfect cell's, with its electrons exchanged at the valence band's top and no reservoir for its atoms. Its nearest atoms are in Å from its middle. An atom's moment is the spin in its share of the cell, which can be a neighbour's dangling bond's. A small v is a vacancy.", "notes_with_values_in_HSE06_unless_they_name_another_method": ["Some of these results are doubtful; see the notes after them."], "band_gap_eV": {"HSE06": 5.79, "PBE0": 6.56, "r2SCAN": 5.0}, "binding_energies": {"at_fixed_charge": [{"reaction": "O_N(+1) + v_B(0) → O_N–v_B(+1)", "binding_eV": {"HSE06": 1.29, "PBE0": 1.29, "r2SCAN": 1.19, "r2SCAN_in_the_large_cell": 1.19}}, {"reaction": "O_N(+1) + v_B(-1) → O_N–v_B(0)", "binding_eV": {"HSE06": 2.9, "PBE0": 2.9, "r2SCAN": 2.77, "r2SCAN_in_the_large_cell": 2.8}}, {"reaction": "O_N(+1) + v_B(-2) → O_N–v_B(-1)", "binding_eV": {"HSE06": 3.54, "PBE0": 3.53, "r2SCAN": 3.44, "r2SCAN_in_the_large_cell": 3.43}}, {"reaction": "O_N(+1) + v_B(-3) → O_N–v_B(-2)", "binding_eV": {"HSE06": 4.15, "PBE0": 4.15, "r2SCAN": 4.02, "r2SCAN_in_the_large_cell": 4.04}}], "by_fermi_level_in_HSE06": [{"fermi_level": "the valence band's top", "reaction": "O_N(+1) + v_B(+1) + e⁻ → O_N–v_B(+1)", "binding_eV": {"HSE06": 1.03}}, {"fermi_level": "mid-gap", "reaction": "O_N(+1) + v_B(-2) → O_N–v_B(-1)", "binding_eV": {"HSE06": 3.54}}, {"fermi_level": "the conduction band's bottom", "reaction": "O_N(-1) + v_B(-3) → O_N–v_B(-2) + 2 e⁻", "binding_eV": {"HSE06": 3.39}}], "between_neutral_defects_in_HSE06": {"binding_eV": {"HSE06": 6.08}, "with_their_carriers_in_the_crystal": []}, "further_apart_in_r2SCAN": {"charge": -2, "about": "Some pairings beyond nearest neighbours, on the nearest pair's kinds of site, each relaxed once at its spin, with no search. A negative energy means that it's bound more strongly.", "pairings": [{"sites_apart_Å": 2.99, "energy_above_the_nearest_pair_eV": {"r2SCAN": 2.13}}]}}, "stable_charges_in_HSE06": [1, 0, -1, -2], "charge_transition_levels": [{"transition": "(+1/0)", "above_valence_band_eV": {"HSE06": 0.63, "PBE0": 1.01, "r2SCAN": 0.08, "r2SCAN_in_the_large_cell": 0.07}, "below_conduction_band_in_HSE06_eV": 5.17}, {"transition": "(0/-1)", "above_valence_band_eV": {"HSE06": 2.22, "PBE0": 2.59, "r2SCAN": 1.68, "r2SCAN_in_the_large_cell": 1.71}, "below_conduction_band_in_HSE06_eV": 3.57}, {"transition": "(-1/-2)", "above_valence_band_eV": {"HSE06": 2.9, "PBE0": 3.27, "r2SCAN": 2.44, "r2SCAN_in_the_large_cell": 2.4}, "below_conduction_band_in_HSE06_eV": 2.9}], "parts_alone": {"O_N": {"stable_charges_in_HSE06": [1, -1], "charge_transition_levels": [{"transition": "(+1/-1)", "above_valence_band_eV": {"HSE06": 5.41, "PBE0": 5.8, "r2SCAN": 4.83, "r2SCAN_in_the_large_cell": 4.83}, "below_conduction_band_in_HSE06_eV": 0.38}], "levels_of_metastable_charges_between": [{"transition": "(+1/0)", "above_valence_band_eV": {"HSE06": 5.42, "PBE0": 5.82, "r2SCAN": 4.78, "r2SCAN_in_the_large_cell": 4.78}, "below_conduction_band_in_HSE06_eV": 0.37}, {"transition": "(0/-1)", "above_valence_band_eV": {"HSE06": 5.4, "PBE0": 5.77, "r2SCAN": 4.87, "r2SCAN_in_the_large_cell": 4.88}, "below_conduction_band_in_HSE06_eV": 0.39}]}, "v_B": {"stable_charges_in_HSE06": [1, 0, -1, -2, -3], "charge_transition_levels": [{"transition": "(+1/0)", "above_valence_band_eV": {"HSE06": 0.26, "PBE0": 0.63, "r2SCAN": -0.21, "r2SCAN_in_the_large_cell": -0.21}, "below_conduction_band_in_HSE06_eV": 5.54}, {"transition": "(0/-1)", "above_valence_band_eV": {"HSE06": 2.24, "PBE0": 2.62, "r2SCAN": 1.66, "r2SCAN_in_the_large_cell": 1.68}, "below_conduction_band_in_HSE06_eV": 3.55}, {"transition": "(-1/-2)", "above_valence_band_eV": {"HSE06": 2.86, "PBE0": 3.23, "r2SCAN": 2.35, "r2SCAN_in_the_large_cell": 2.34}, "below_conduction_band_in_HSE06_eV": 2.93}, {"transition": "(-2/-3)", "above_valence_band_eV": {"HSE06": 3.51, "PBE0": 3.88, "r2SCAN": 3.01, "r2SCAN_in_the_large_cell": 3.02}, "below_conduction_band_in_HSE06_eV": 2.29}]}}, "states": [{"method": "HSE06", "charge": 2, "stable_for_fermi_levels_eV": null, "net_spin_μB": 0, "structure": "One O lies on a 4-fold site of N, with 3 B at 1.53 Å. A 4-fold site of B is empty, 1.71 Å from the O.", "energy_eV": {"HSE06": -18.976}, "of_which_Kumagai_Oba_correction_eV": 0.639}, {"method": "HSE06", "charge": 1, "stable_for_fermi_levels_eV": [0.0, 0.63], "net_spin_μB": 1, "structure": "One O lies on a 4-fold site of N, with 3 B at 1.54 Å. A 4-fold site of B is empty, 1.69 Å from the O. Its largest moments, in μB, are 0.74 on N, 0.72 on N and -0.69 on N. With opposed moments it may be a broken-symmetry stand-in, in which case the true spin state and the gaps to other spins may differ.", "energy_eV": {"HSE06": -20.502}, "of_which_Kumagai_Oba_correction_eV": 0.147, "nearest_atoms": ["O 0.49 -0.49 -0.49", "B -0.48 -1.34 -1.34", "B 1.33 -1.34 0.48", "B 1.33 0.48 -1.34", "N 0.51 1.50 1.50", "N -1.50 1.51 -0.52", "N -1.50 -0.52 1.51"], "next_state_found": {"method": "HSE06", "higher_by_eV": {"HSE06": 0.14}, "net_spin_μB": 3, "structure": "One O lies on a 4-fold site of N, with 3 B at 1.54 to 1.55 Å. A 4-fold site of B is empty, 1.68 Å from the O. Its largest moments, in μB, are 0.76 on N, 0.75 on N and 0.75 on N."}}, {"method": "HSE06", "charge": 0, "stable_for_fermi_levels_eV": [0.63, 2.22], "net_spin_μB": 2, "structure": "One O lies on a 4-fold site of N, with 3 B at 1.52 to 1.53 Å. A 4-fold site of B is empty, 1.72 Å from the O. Its largest moments, in μB, are 0.55 on N, 0.54 on N and 0.54 on N.", "energy_eV": {"HSE06": -19.875}, "of_which_Kumagai_Oba_correction_eV": 0, "nearest_atoms": ["O 0.50 -0.50 -0.50", "B -0.48 -1.32 -1.32", "B 1.32 -1.32 0.48", "B 1.32 0.48 -1.32", "N 0.46 1.48 1.48", "N -1.48 1.48 -0.46", "N -1.48 -0.46 1.48"], "next_state_found": {"method": "HSE06", "higher_by_eV": {"HSE06": 0.26}, "net_spin_μB": 0, "structure": "One O lies on a 4-fold site of N, with 3 B at 1.52 to 1.53 Å. A 4-fold site of B is empty, 1.72 Å from the O. Its largest moments, in μB, are -0.74 on N, 0.42 on N and 0.34 on N. With opposed moments it may be a broken-symmetry stand-in, in which case the true spin state and the gaps to other spins may differ."}}, {"method": "HSE06", "charge": -1, "stable_for_fermi_levels_eV": [2.22, 2.9], "net_spin_μB": 1, "structure": "One O lies on a 4-fold site of N, with 3 B at 1.52 Å. A 4-fold site of B is empty, 1.73 Å from the O. Its largest moments, in μB, are 0.62 on N and 0.13 on N.", "energy_eV": {"HSE06": -17.653}, "of_which_Kumagai_Oba_correction_eV": 0.34, "nearest_atoms": ["O -0.50 0.50 -0.50", "B -1.32 1.31 0.49", "B 0.49 1.31 -1.32", "B -1.32 -0.49 -1.31", "N 1.49 -1.45 -0.46", "N -0.47 -1.46 1.48", "N 1.50 0.48 1.49"]}, {"method": "HSE06", "charge": -2, "stable_for_fermi_levels_eV": [2.9, 5.79], "net_spin_μB": 0, "structure": "One O lies on a 4-fold site of N, with 3 B at 1.51 to 1.52 Å. A 4-fold site of B is empty, 1.73 Å from the O.", "energy_eV": {"HSE06": -14.755}, "of_which_Kumagai_Oba_correction_eV": 1.218, "nearest_atoms": ["O -0.50 0.50 -0.50", "B -1.31 -0.49 -1.31", "B -1.31 1.31 0.49", "B 0.49 1.31 -1.31", "N 1.48 -1.48 -0.48", "N 1.48 0.48 1.48", "N -0.48 -1.48 1.48"]}], "search": {"charges_tried": [-4, -3, -2, -1, 0, 1, 2], "r2SCAN_relaxations_in_the_small_cell": 359, "r2SCAN_relaxations_in_the_main_cell": 20, "HSE06_relaxations": 9}, "host_crystal": {"lattice": "relaxed in r²SCAN", "primitive_cell_Å": ["1.8048 -1.8048 0.0000", "-1.8048 0.0000 -1.8048", "1.8048 1.8048 0.0000"], "atoms_Å": ["B 0.0000 0.0000 0.0000", "N 0.9024 -0.9024 -0.9024"], "static_permittivity_in_r2SCAN_xx_yy_zz": [6.9, 6.9, 6.9], "supercells": {"small": {"atoms": 96, "nearest_image_Å": 8.8}, "main": {"atoms": 216, "nearest_image_Å": 10.8, "matrix": [[-3, 0, 3], [-3, 0, -3], [-3, -6, -3]], "k_point": [0.23, -0.23, -0.25]}, "large": {"atoms": 512, "nearest_image_Å": 14.4}}}, "notes_on_the_results": {"notes_with_values_in_HSE06_unless_they_name_another_method": ["v_B(+1) has another spin within 0.1 eV, so its spin is undecided.", "v_B(-3) has a charge correction of 2.6 eV, so its energy is less sure."]}, "run_times": ["search of many r²SCAN relaxations, four at a time, in the small cell, 12 runs (95 to 96 atoms): 328 to 844 s each on 16 vCPUs (AMD EPYC).", "r²SCAN relaxation, in the main cell, 22 runs: 24 to 147 s each on 8 vCPUs (AMD EPYC, Intel Xeon).", "HSE06 band edges, in the primitive cell (2 atoms): 5 s on 32 vCPUs (AMD EPYC).", "r²SCAN band edges, in the primitive cell, 2 runs (2 atoms): 6 to 28 s each on 32 vCPUs (AMD EPYC).", "HSE06 relaxation, in the main cell, 10 runs: 4 to 11 s each on one H100.", "r²SCAN relaxation, in the large cell, 5 runs: 4 to 11 s each on one H100.", "PBE0 relaxation, in the main cell, 5 runs: 4 to 9 s each on one H100.", "PBE0 band edges, in the primitive cell (2 atoms): 5 s on 32 vCPUs (AMD EPYC)."]}